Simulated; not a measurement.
{"formula": "C16H20MnN2O18", "space_group": "P-1", "property": "band gap", "method": {"name": "HSE06, without phonons or spin–orbit coupling", "program": "dft", "known_error": "In our tests on eight chalcogenides of divalent manganese, HSE06 missed the measured gap by 0.3 eV on average, and was about 1 eV too narrow in the one oxide."}, "notes": ["The least direct gap is taken within one spin.", "Coordinates of k are in the reciprocal axes of the conventional cell.", "The remaining notes are on the crystal's structure and ground state.", "r²SCAN+U+rVV10 can choose the wrong magnetic order, or give one to a crystal that really has none."], "caution": "The crystal's structure or ground state is in some doubt; see the notes after the results.", "values": {"band_gap_eV": 2.05, "gap_type": "between opposite spins", "valence_top_at": "zone-boundary point k = (0, 0, 0.5)", "conduction_bottom_at": "zone-boundary point k = (0.5, 0, −0.5)", "least_direct_gap_eV": 2.07, "least_direct_gap_at": "zone-boundary point k = (0.5, 0, −0.5)", "sizes_of_the_largest_moments_within_atomic_spheres_μB": {"Mn": 4.27}}, "structure": {"cell": {"a": 7.39, "b": 7.689, "c": 10.841, "alpha": 70.93, "beta": 82.58, "gamma": 63.71}, "sites": [["N", "2i", 0.3299, 0.199, 0.2581], ["H", "2i", 0.105, 0.6192, 0.0456], ["H", "2i", 0.0865, 0.263, 0.6584], ["H", "2i", 0.1337, 0.6379, 0.181], ["H", "2i", 0.3123, 0.7147, 0.608], ["H", "2i", 0.3192, 0.1719, 0.8786], ["H", "2i", 0.299, 0.3955, 0.8533], ["H", "2i", 0.3605, 0.2029, 0.4959], ["H", "2i", 0.3855, 0.84, 0.905], ["H", "2i", 0.4242, 0.8426, 0.0427], ["H", "2i", 0.5174, 0.7309, 0.2938], ["Mn", "1a", 0, 0, 0], ["C", "2i", 0.015, 0.7603, 0.678], ["C", "2i", 0.0599, 0.2549, 0.5649], ["C", "2i", 0.0608, 0.7734, 0.8051], ["C", "2i", 0.1295, 0.7211, 0.4654], ["C", "2i", 0.1657, 0.7313, 0.5853], ["C", "2i", 0.1725, 0.2165, 0.3551], ["C", "2i", 0.213, 0.2205, 0.4755], ["C", "2i", 0.2937, 0.6782, 0.3694], ["O", "2i", 0.0228, 0.0533, 0.1786], ["O", "2i", 0.0361, 0.6915, 0.1098], ["O", "2i", 0.1853, 0.6142, 0.882], ["O", "2i", 0.2798, 0.2531, 0.1431], ["O", "2i", 0.3041, 0.5861, 0.2935], ["O", "2i", 0.3232, 0.9085, 0.9705], ["O", "2i", 0.389, 0.259, 0.8424], ["O", "2i", 0.4297, 0.7426, 0.3747], ["O", "2i", 0.4947, 0.8651, 0.706]], "relaxed_in": "r²SCAN+U+rVV10 (U = 1.7 eV on Mn)", "starting_structure": "a measured one from the Crystallography Open Database"}, "ground_state": {"method": "r²SCAN+U+rVV10", "program": "dft", "energy_above_hull_meV_per_atom": 239, "band_gap_eV": 0.98, "magnetic_order": "ferromagnetic", "kind_of_order_is_decided_in_this_method": false}, "notes_on_the_results": {"notes": ["The valence top is in the majority spin, and the conduction bottom in the other.", "The remaining notes are on the crystal's structure and ground state.", "Its volume ends 6% smaller than in the measured structure from which it began. The calculation leaves out thermal and zero-point expansion.", "The magnetic order is undecided, since the lowest states are too close to rank with confidence. The spins lie 7.4 Å or more apart and hardly couple, so they would be paramagnetic at all but the lowest temperatures."]}, "run_times": {"this_property": ["HSE06 single point with band energies (57 atoms, 18 k-points, bands at 7 k-points, spin-polarised): 39 s on 32 vCPUs (AMD EPYC)."]}}